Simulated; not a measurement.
{"formula": "Zn2Ga3Al2", "space_group": "Immm", "property": "orbital make-up of the electronic states", "method": {"name": "r²SCAN, with Löwdin's projections of the states", "program": "our DFT code", "known_error": "In our tests on 61 crystals, our DFT code and VASP agreed within 0.05 eV on a centre and 1 point on a share nine times in ten, but another choice of orbitals often changes a share by 10 to 60% of itself, and typically moves a centre by 0.1 eV, or by 0.3 for an early metal's d and 0.7 for a metal's p."}, "notes": ["Our DFT code projects the states on free atoms' orbitals, made orthogonal by Löwdin's method, and our own script averages over energy, so counts and shares are approximate.", "A shell's centre is the mean energy of the middle 80% of its filled states, over all its element's atoms, and its marks are the means around their 10% and 90% points. Its count includes its share of the bonds, so a formally empty shell has one too.", "In our tests against measurement (in arXiv:1505.05245 and arXiv:2007.11150), r²SCAN put the d states of Zn and Cd 1.6 to 3.2 eV too high.", "Energies are from the Fermi level, and states are counted down to −17 eV. A shell may have gaps between its marks, so its centre is a mean and needn't be a level. Weight in a distant band can pull a mark far out, and the centre too.", "Densities of states are of both spins, and are converged to about 5%, except beside narrow peaks and in dips. Those at the Fermi level are averaged over about 0.1 eV, so beside a steep edge they take in its tail.", "The rest of the states lies in shells that aren't named, such as most elements' outer s, or in no orbital, as between the atoms. Most metals' empty p shells aren't projected on, so their neighbours' counts and shares take in part of that weight."], "values": {"filled_shells": {"Zn 3d": {"electrons_per_atom": 9.9, "centre_eV": -7.77, "lower_mark_eV": -8.0, "upper_mark_eV": -7.4}, "Ga 4s": {"electrons_per_atom": 1.2, "centre_eV": -6.24, "lower_mark_eV": -10.2, "upper_mark_eV": -1.4}, "Ga 4p": {"electrons_per_atom": 2.4, "centre_eV": -4.0, "lower_mark_eV": -8.7, "upper_mark_eV": -0.8}, "Al 3p": {"electrons_per_atom": 2.1, "centre_eV": -4.4, "lower_mark_eV": -9.3, "upper_mark_eV": -0.8}}, "states_at_the_fermi_level_per_eV_per_atom": 0.3, "mean_states_per_eV_per_atom_in_ranges_from_the_fermi_level": {"−1.5 to 0 eV": 0.34, "−0.3 to 0 eV": 0.28, "0 to 0.3 eV": 0.31, "0 to 1.5 eV": 0.34}, "shares_at_the_fermi_level_percent": {"Ga 4p": 37, "Al 3p": 24, "Ga 4s": 12, "Zn 3d": 1, "the rest": 26}, "states_at_the_fermi_level_per_eV_per_atom_of_its_element": {"Zn 3d": 0.01, "Ga 4s": 0.086, "Ga 4p": 0.25, "Al 3p": 0.25}}, "structure": {"cell": {"a": 3.864, "b": 4.139, "c": 15.038}, "sites": [["Zn", "4i", 0, 0, 0.397], ["Ga", "2b", 0, 0.5, 0.5], ["Ga", "4j", 0.5, 0, 0.2618], ["Al", "4i", 0, 0, 0.1203]], "relaxed_in": "r²SCAN", "starting_structure": "a calculated one from the Alexandria database"}, "ground_state": {"method": "r²SCAN", "program": "our DFT code", "energy_above_hull_meV_per_atom": 100, "magnetic_order": "none"}, "notes_on_the_results": {"notes": ["Within 1.5 eV of the Fermi level the density of states, per eV and atom and averaged over about 0.1 eV, is highest (0.40) at +1.35 eV. Within 1.5 eV of the Fermi level it is lowest (0.28) at −0.20 eV.", "The remaining notes are on the crystal's structure and ground state.", "The crystal's relaxation began in space group C2/m with 7 atoms in the primitive cell, and ended within 0.03 Å of the higher symmetry of space group Immm."]}, "run_times": {"this_property": ["Our DFT code, r²SCAN single point with density of states (7 atoms, 900 k-points, 5,508-point k-mesh for the density of states): 51 s on 16 vCPUs (Intel Xeon)."]}}